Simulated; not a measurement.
{"formula": "MnS5F", "space_group": "P1", "property": "dielectric response", "method": {"name": "PBEsol+U (U = 3.9 eV on Mn) perturbation theory, at 0 K", "program": "dft", "known_error": "In our tests of PBEsol on magnetic insulators, nearly all with a U, the electronic permittivity was typically 17% above the measured one (17 crystals, whose mean errors ran from 5 to 40%), and the static one typically 15% off, mostly too high, and at worst by about 43% (19, many measured at room temperature), but no tested crystal was made of layers or chains."}, "notes": ["HSE06, or a U, can also open a gap in a crystal that is really a metal, and an insulator's response then doesn't apply to it.", "The remaining notes are on the crystal's structure and ground state.", "r²SCAN+rVV10 can give a metal moments that are too large, or that the real one lacks, and can choose the wrong order."], "caution": "The crystal's structure or ground state is in some doubt; see the notes after the results.", "structure": {"cell": {"a": 4.156, "b": 4.78, "c": 8.074, "alpha": 102.12, "beta": 99.29, "gamma": 108.88}, "sites": [["Mn", "1a", 0, 0, 0], ["S", "1a", 0.0452, 0.269, 0.7762], ["S", "1a", 0.2343, 0.7375, 0.4661], ["S", "1a", 0.4198, 0.4878, 0.2956], ["S", "1a", 0.733, 0.5112, 0.7752], ["S", "1a", 0.8823, 0.8275, 0.2986], ["F", "1a", 0.5202, 0.0222, 0.0397]], "relaxed_in": "r²SCAN+rVV10", "starting_structure": "a calculated one from the Alexandria database"}, "values": {"static_permittivity": null, "electronic_permittivity": null, "ionic_permittivity": null, "refractive_index": null, "principal_refractive_indices": null, "birefringence": null, "reflectance_below_the_gap": null, "electronic_polarisability_Å3_per_formula_unit": null, "static_permittivity_tensor": null, "electronic_permittivity_tensor": null, "born_charges_e": null, "infrared_active_frequencies_cm-1": null, "permittivity_that_each_adds": null, "other_optical_frequencies_cm-1": null, "highest_polar_longitudinal_frequency_cm-1": null}, "ground_state": {"method": "r²SCAN+rVV10", "program": "dft", "energy_above_hull_meV_per_atom": 227, "magnetic_order": "antiferromagnetic"}, "notes_on_the_results": {"notes": ["No permittivity is given. In r²SCAN+rVV10 the gap is under 0.3 eV, so the crystal was relaxed again in PBEsol+U, with a U of 3.9 eV on Mn. These results are for that crystal, and the structure that is given is the one from which it began. The new cell is 0.8% larger, with the space group C2. Any axes, sites and symmetries in these results are that group's. In PBEsol+U the crystal has no gap, so it screens a steady field completely.", "The crystal has no gap in r²SCAN+rVV10, and a separate run found one of 0.20 eV in HSE06.", "The remaining notes are on the crystal's structure and ground state.", "The crystal's relaxation moved far from the starting structure.", "The crystal's structure is within 0.1 Å of space group C2.", "The ground state's bands, in r²SCAN+rVV10, touch or overlap only slightly, and that functional can close a real gap."]}, "run_times": {"this_property": ["r²SCAN+U+rVV10 single point, 4 runs (14 atoms, spin-polarised): from 4 s (45 k-points) to 7 s (24 k-points, light settings) on 16 vCPUs, summing to 24 s.", "r²SCAN+U+rVV10 search for the lowest filling of the orbitals, 2 runs (14 atoms, 12 k-points, spin-polarised, light settings): 37 to 66 s each on 4 vCPUs (Intel Xeon).", "r²SCAN+U+rVV10 relaxation, 2 runs (14 atoms, spin-polarised): 79 s (324 k-points, 5 steps) and 2.5 min (140 k-points, 11 steps) on 16 vCPUs (Intel Xeon).", "PBEsol+U single point, 4 runs (14 atoms, spin-polarised): from 16 s (24 k-points, light settings) to 31 s (45 k-points) on 4 vCPUs (Intel Xeon), summing to 97 s.", "PBEsol+U search for the lowest filling of the orbitals, 2 runs (14 atoms, 12 k-points, spin-polarised, light settings): 13 to 18 s each on 4 vCPUs (Intel Xeon).", "PBEsol+U relaxation, 2 runs (14 atoms, spin-polarised): 1.9 min (140 k-points, 18 steps) and 2.5 min (360 k-points, 19 steps) on 16 vCPUs.", "PBEsol+U single point with band energies (14 atoms, 360 k-points, bands at 445 k-points, spin-polarised): 1.9 min on 16 vCPUs (Intel Xeon).", "Together these used 3.1 vCPU-hours."]}}